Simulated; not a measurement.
{"formula": "UNTe", "space_group": "P4/nmm", "property": "electric field gradients and quadrupole couplings", "method": {"name": "r²SCAN", "program": "dft", "known_error": "In our tests on 74 crystals, none a known magnet or with a U, 83 quadrupole couplings lay typically 10% from the measured ones, but small ones can be far off, and in four salts with nearly degenerate d orbitals Fe's Mössbauer splittings were mostly 1.6 to 3 times too large."}, "notes": ["The gradients are for atoms at rest. Vzz is the tensor's principal value of largest size. A coupling is the size of eQVzz/h, for the isotope's tabulated quadrupole moment Q (Stone, IAEA, INDC(NDS)-0833, 2021).", "Spin–orbit coupling is left out, which can move the gradients at and beside U and Te. In our tests it moved some heavy elements' by next to nothing, and Bi's in Bi₂Se₃ by over half.", "The gradients are those of the magnetic state, whose order, uneven filling of the orbitals or slight distortion can give a site a gradient or an asymmetry that the structure's symmetry forbids. Where it makes a site's atoms differ, the largest is given. An NQR line leaves out the hyperfine field of that order, which would split it.", "The remaining notes are on the crystal's structure and ground state.", "A partly filled 5f shell has several states in r²SCAN, and a calculation can end in one that is up to 0.1 eV per atom above the lowest, with another gap and another ranking of the magnetic orders. In our tests, r²SCAN's volumes for metals with moments on uranium ran from 4% too small to 7% too large. In our tests against measurement, r²SCAN bound U₂N₃ too strongly, by 0.12 to 0.15 eV per atom, though it had UN's formation energy right.", "DFT can miss strong correlation in the 5f bands of uranium, so the real states at the Fermi level may be quite different.", "r²SCAN can give a metal moments that are too large, or that the real one lacks, and can choose the wrong order."], "caution": "Some of these results are doubtful; see the notes after them.", "structure": {"origin_choice": 2, "cell": {"a": 3.867, "c": 8.783}, "sites": [["U", "2c", 0.25, 0.25, 0.1329], ["N", "2a", 0.75, 0.25, 0], ["Te", "2c", 0.25, 0.25, 0.6691]], "relaxed_in": "r²SCAN", "starting_structure": "a measured one from the Crystallography Open Database"}, "values": {"sites": {"U": {"Vzz_1e21_V_per_m2": null}, "N": {"Vzz_1e21_V_per_m2": -0.18, "asymmetry": 0.67, "Vzz_axis": "at right angles to c", "isotope": "14N", "quadrupole_coupling_size_MHz": 0.087, "highest_NQR_line_MHz": 0.079}, "Te": {"Vzz_1e21_V_per_m2": -1.8, "asymmetry": 0.77}}}, "ground_state": {"method": "r²SCAN", "program": "dft", "energy_above_hull_meV_per_atom": 0, "magnetic_order": "ferromagnetic", "kind_of_order_is_decided_in_this_method": false}, "notes_on_the_results": {"notes": ["In 10²¹ V/m², Vzz comes out as +31.1 (asymmetry 0.16) at U. That isn't given as a value, since the f shell may be partly filled, and this calculation can't be relied on for which of its orbitals are filled.", "By Löwdin's projections, N's p orbital along the axis of Vzz holds 1.29 electrons, and the two across it 1.30 each on average. These counts move charge from anions to cations, so they compare only between sites with like neighbours, and to about 0.03 electron. In our tests an imbalance of under 0.2 electron followed the gradient poorly.", "At Te, a coarser mesh of k-points may change the gradient by up to a quarter, or by 0.04 × 10²¹ V/m² where it is small.", "The remaining notes are on the crystal's structure and ground state.", "Its volume ends 14% larger and its cell's c ends 17% longer than in the measured structure from which it began, which is beyond the usual error.", "The ground state's moments on uranium are the spins alone, without the orbital moments that spin–orbit coupling brings. The real moments on uranium, and their order, may be quite different, and in many such metals they vanish.", "The magnetic order is undecided, since the lowest states are too close to rank with confidence.", "A distortion to a lower symmetry strains the crystal by up to 0.5%, which is averaged out in the structure that is given.", "Spin–orbit coupling takes the ground state's density of states at the Fermi level from 0.55 to 0.68 per eV per atom."]}, "run_times": {"this_property": ["r²SCAN single point with electric field gradients, 2 runs (6 atoms, spin-polarised): 55 s (1,440 k-points) and 1.8 min (3,072 k-points) on 16 vCPUs (AMD EPYC).", "r²SCAN single point (6 atoms, 648 k-points, spin-polarised): 55 s on 4 vCPUs (AMD EPYC).", "Together these used 47 vCPU-minutes."]}}